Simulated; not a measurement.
{"formula": "K(H2SO4)(HSO4)", "space_group": "P2_1/c", "property": "Bader charges", "method": {"name": "r²SCAN, with Bader's analysis of the density", "program": "our DFT code", "known_error": "In our tests on over 100 crystals, our DFT code's and VASP's mean charges of an element differed by 0.01 e in the median, and by about 0.3 e at most, in perchlorates, where our DFT code's match a calculation with all the electrons."}, "notes": ["Sites are numbered by element in the order of the structure's list, and are given only where an element's atoms differ by 0.05 e or more.", "A Bader charge is not an oxidation state: in a salt it's usually smaller, and in an alloy it also counts how the atoms share the space.", "Our own script averages the atoms' charges, and gives any maximum of the density on a bond between two like atoms of a non-metal or metalloid to those atoms.", "The remaining notes are on the crystal's structure and ground state.", "The gap in r²SCAN is typically 20 to 30% too narrow, by our tests."], "structure": {"cell": {"a": 7.663, "b": 11.45, "c": 8.61, "beta": 112.01}, "sites": [["K", "4e", 0.1435, 0.2485, 0.0546], ["H", "4e", 0.2306, 0.5817, 0.4936], ["H", "4e", 0.2528, 0.62, 0.8496], ["H", "4e", 0.3537, 0.5703, 0.2026], ["S", "4e", 0.065, 0.4995, 0.2627], ["S", "4e", 0.4295, 0.7092, 0.0711], ["O", "4e", 0.0375, 0.6109, 0.755], ["O", "4e", 0.0506, 0.1032, 0.2741], ["O", "4e", 0.1923, 0.5006, 0.4552], ["O", "4e", 0.1914, 0.0074, 0.6698], ["O", "4e", 0.2608, 0.7237, 0.5466], ["O", "4e", 0.3992, 0.2281, 0.8961], ["O", "4e", 0.3932, 0.6318, 0.9154], ["O", "4e", 0.4674, 0.6245, 0.2186]], "relaxed_in": "r²SCAN", "starting_structure": "a calculated one from the Materials Project"}, "values": {"mean_charges_e": {"K": 0.91, "H": 0.67, "S": 4.05, "O": -1.38}, "charges_of_unlike_sites_e": {"O1": -1.41, "O2": -1.41, "O3": -1.32, "O4": -1.4, "O5": -1.41, "O6": -1.4, "O7": -1.34, "O8": -1.35}, "mean_basin_volumes_Å3": {"K": 19.7, "H": 1.4, "S": 3.6, "O": 17.4}}, "ground_state": {"method": "r²SCAN", "program": "our DFT code", "energy_above_hull_meV_per_atom": 0, "magnetic_order": "none"}, "notes_on_the_results": {"notes": ["The basins leave out 3% of the cell, where the density is under 0.001 electrons per bohr³."]}, "run_times": {"this_property": ["Our DFT code, r²SCAN single point with Bader charges (56 atoms, 60 k-points): 41 s on 16 vCPUs (AMD EPYC)."]}}